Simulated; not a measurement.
{"series": "on Si(100)-(2×1), with one H on each dimer atom: AlL₃ binds at Si–H and loses L as HL", "what_changes": "the ligand L", "about": "These values are gathered from the members' own records, and the series may have further members that aren't given here. A pair of members is compared in the methods that have both. The methods disagree on it if two put it in opposite orders, each by more than any stated margin, and it's otherwise too close to tell if one is within that margin. Signs are counted likewise. A percentage is null where the mean size is within the margin. Agreement between methods doesn't show that they're right.", "quantities": [{"quantity": "the barrier from the lowest earlier minimum on the surface to the saddle, in eV", "methods_and_checks": ["Plane-wave PAW DFT on slabs in the DFT code, with no zero-point terms. A learned potential proposed the structures, r²SCAN+rVV10 converged them, and any other method is a single point on those. This sort of step hasn't been checked against measurements. Where 17 of our saddles' energies from the gas were set against experiments, mostly for small molecules on silicon and metals, r²SCAN+rVV10 was off by 0.38 eV on average (70% of their mean size), and too low in 16. On the same structures the error was 0.30 eV (55%) in rev-vdW-DF2, 0.28 eV (51%) in RPBE. RPBE has no dispersion term, so can put a state that dispersion binds, as it does a large adsorbed molecule, far too high. The methods' agreement is therefore also counted without it. A value “on a cluster” is a hybrid's on the slab, corrected to the named method on a cluster that is cut from it, and so isn't independent of that hybrid's."], "members": [{"member": "Cl (monomer)", "r²SCAN+rVV10": 1.49, "CCSD(T) on a cluster": 1.72, "HSE06-D3(BJ)": 1.43, "rev-vdW-DF2": 1.41, "RPBE": 1.44, "ωB97M-V": 1.73}, {"member": "Et (monomer)", "r²SCAN+rVV10": 0.78, "CCSD(T) on a cluster": 1.08, "HSE06-D3(BJ)": 0.83, "rev-vdW-DF2": 0.78, "RPBE": 0.92, "ωB97M-V": 1.13}, {"member": "Me (monomer)", "r²SCAN+rVV10": 0.9, "CCSD(T) on a cluster": 1.21, "HSE06-D3(BJ)": 0.93, "rev-vdW-DF2": 0.9, "RPBE": 0.99, "ωB97M-V": 1.25}], "agreement": {"margin": 0.03, "all methods but CCSD(T) on a cluster and RPBE": {"on_each_member's_sign": {"agree": 3, "disagree": 0}, "on_each_pair's_order": {"agree": 3, "disagree": 0}}, "all methods": {"on_each_member's_sign": {"agree": 3, "disagree": 0}, "on_each_pair's_order": {"agree": 3, "disagree": 0}}, "HSE06-D3(BJ) against r²SCAN+rVV10": {"on_each_member's_sign": {"agree": 3, "disagree": 0}, "on_each_pair's_order": {"agree": 3, "disagree": 0}, "mean_difference": 0.00667, "mean_absolute_difference_as_percent_of_the_mean_size": 4.4, "mean_absolute_difference_in_changes_between_members_as_percent_of_their_mean_size": 15.5}, "rev-vdW-DF2 against r²SCAN+rVV10": {"on_each_member's_sign": {"agree": 3, "disagree": 0}, "on_each_pair's_order": {"agree": 3, "disagree": 0}, "mean_difference": -0.0267, "mean_absolute_difference_as_percent_of_the_mean_size": 2.5, "mean_absolute_difference_in_changes_between_members_as_percent_of_their_mean_size": 11.3}, "ωB97M-V against r²SCAN+rVV10": {"on_each_member's_sign": {"agree": 3, "disagree": 0}, "on_each_pair's_order": {"agree": 3, "disagree": 0}, "mean_difference": 0.313, "mean_absolute_difference_as_percent_of_the_mean_size": 29.7, "mean_absolute_difference_in_changes_between_members_as_percent_of_their_mean_size": 15.5}, "CCSD(T) on a cluster against r²SCAN+rVV10": {"on_each_member's_sign": {"agree": 3, "disagree": 0}, "on_each_pair's_order": {"agree": 3, "disagree": 0}, "mean_difference": 0.28, "mean_absolute_difference_as_percent_of_the_mean_size": 26.5, "mean_absolute_difference_in_changes_between_members_as_percent_of_their_mean_size": 11.3}, "RPBE against r²SCAN+rVV10": {"on_each_member's_sign": {"agree": 3, "disagree": 0}, "on_each_pair's_order": {"agree": 3, "disagree": 0}, "mean_difference": 0.06, "mean_absolute_difference_as_percent_of_the_mean_size": 8.8, "mean_absolute_difference_in_changes_between_members_as_percent_of_their_mean_size": 26.8}}}, {"quantity": "the largest rise on the whole way from the reactants to the products, any desorption included, in eV", "methods_and_checks": ["Plane-wave PAW DFT on slabs in the DFT code, with no zero-point terms. A learned potential proposed the structures, r²SCAN+rVV10 converged them, and any other method is a single point on those. This sort of step hasn't been checked against measurements. Where 17 of our saddles' energies from the gas were set against experiments, mostly for small molecules on silicon and metals, r²SCAN+rVV10 was off by 0.38 eV on average (70% of their mean size), and too low in 16. On the same structures the error was 0.30 eV (55%) in rev-vdW-DF2, 0.28 eV (51%) in RPBE. RPBE has no dispersion term, so can put a state that dispersion binds, as it does a large adsorbed molecule, far too high. The methods' agreement is therefore also counted without it. A value “on a cluster” is a hybrid's on the slab, corrected to the named method on a cluster that is cut from it, and so isn't independent of that hybrid's."], "members": [{"member": "Cl (monomer)", "r²SCAN+rVV10": 1.71, "CCSD(T) on a cluster": 1.72, "HSE06-D3(BJ)": 1.61, "rev-vdW-DF2": 1.52, "RPBE": 1.5, "ωB97M-V": 1.74}, {"member": "Et (monomer)", "r²SCAN+rVV10": 0.78, "CCSD(T) on a cluster": 1.08, "HSE06-D3(BJ)": 0.83, "rev-vdW-DF2": 0.78, "RPBE": 1.37, "ωB97M-V": 1.13}, {"member": "Me (monomer)", "r²SCAN+rVV10": 0.9, "CCSD(T) on a cluster": 1.21, "HSE06-D3(BJ)": 0.93, "rev-vdW-DF2": 0.9, "RPBE": 1.22, "ωB97M-V": 1.25}], "agreement": {"margin": 0.03, "all methods but CCSD(T) on a cluster and RPBE": {"on_each_member's_sign": {"agree": 3, "disagree": 0}, "on_each_pair's_order": {"agree": 3, "disagree": 0}}, "all methods": {"on_each_member's_sign": {"agree": 3, "disagree": 0}, "on_each_pair's_order": {"agree": 2, "disagree": 1}}, "HSE06-D3(BJ) against r²SCAN+rVV10": {"on_each_member's_sign": {"agree": 3, "disagree": 0}, "on_each_pair's_order": {"agree": 3, "disagree": 0}, "mean_difference": -0.00667, "mean_absolute_difference_as_percent_of_the_mean_size": 5.3, "mean_absolute_difference_in_changes_between_members_as_percent_of_their_mean_size": 16.1}, "rev-vdW-DF2 against r²SCAN+rVV10": {"on_each_member's_sign": {"agree": 3, "disagree": 0}, "on_each_pair's_order": {"agree": 3, "disagree": 0}, "mean_difference": -0.0633, "mean_absolute_difference_as_percent_of_the_mean_size": 5.6, "mean_absolute_difference_in_changes_between_members_as_percent_of_their_mean_size": 20.4}, "ωB97M-V against r²SCAN+rVV10": {"on_each_member's_sign": {"agree": 3, "disagree": 0}, "on_each_pair's_order": {"agree": 3, "disagree": 0}, "mean_difference": 0.243, "mean_absolute_difference_as_percent_of_the_mean_size": 21.5, "mean_absolute_difference_in_changes_between_members_as_percent_of_their_mean_size": 34.4}, "CCSD(T) on a cluster against r²SCAN+rVV10": {"on_each_member's_sign": {"agree": 3, "disagree": 0}, "on_each_pair's_order": {"agree": 3, "disagree": 0}, "mean_difference": 0.207, "mean_absolute_difference_as_percent_of_the_mean_size": 18.3, "mean_absolute_difference_in_changes_between_members_as_percent_of_their_mean_size": 32.3}, "RPBE against r²SCAN+rVV10": {"on_each_member's_sign": {"agree": 3, "disagree": 0}, "on_each_pair's_order": {"agree": 2, "disagree": 1}, "mean_difference": 0.233, "mean_absolute_difference_as_percent_of_the_mean_size": 33.0, "mean_absolute_difference_in_changes_between_members_as_percent_of_their_mean_size": 86.0}}}, {"quantity": "the saddle's energy from the gas, in eV", "methods_and_checks": ["Plane-wave PAW DFT on slabs in the DFT code, with no zero-point terms. A learned potential proposed the structures, r²SCAN+rVV10 converged them, and any other method is a single point on those. This sort of step hasn't been checked against measurements. Where 17 of our saddles' energies from the gas were set against experiments, mostly for small molecules on silicon and metals, r²SCAN+rVV10 was off by 0.38 eV on average (70% of their mean size), and too low in 16. On the same structures the error was 0.30 eV (55%) in rev-vdW-DF2, 0.28 eV (51%) in RPBE. RPBE has no dispersion term, so can put a state that dispersion binds, as it does a large adsorbed molecule, far too high. The methods' agreement is therefore also counted without it. A value “on a cluster” is a hybrid's on the slab, corrected to the named method on a cluster that is cut from it, and so isn't independent of that hybrid's."], "members": [{"member": "Cl (monomer)", "r²SCAN+rVV10": 0.77, "CCSD(T) on a cluster": 0.97, "HSE06-D3(BJ)": 0.54, "rev-vdW-DF2": 0.73, "RPBE": 1.5, "ωB97M-V": 0.96}, {"member": "Et (monomer)", "r²SCAN+rVV10": 0.11, "CCSD(T) on a cluster": 0.3, "HSE06-D3(BJ)": -0.01, "rev-vdW-DF2": 0.12, "RPBE": 1.37, "ωB97M-V": 0.34}, {"member": "Me (monomer)", "r²SCAN+rVV10": 0.41, "CCSD(T) on a cluster": 0.68, "HSE06-D3(BJ)": 0.33, "rev-vdW-DF2": 0.43, "RPBE": 1.22, "ωB97M-V": 0.71}], "agreement": {"margin": 0.03, "all methods but CCSD(T) on a cluster and RPBE": {"on_each_member's_sign": {"agree": 2, "disagree": 0, "too_close_to_tell": 1}, "on_each_pair's_order": {"agree": 3, "disagree": 0}}, "all methods": {"on_each_member's_sign": {"agree": 2, "disagree": 0, "too_close_to_tell": 1}, "on_each_pair's_order": {"agree": 2, "disagree": 1}}, "HSE06-D3(BJ) against r²SCAN+rVV10": {"on_each_member's_sign": {"agree": 2, "disagree": 0, "too_close_to_tell": 1}, "on_each_pair's_order": {"agree": 3, "disagree": 0}, "mean_difference": -0.143, "mean_absolute_difference_as_percent_of_the_mean_size": 33.3, "mean_absolute_difference_in_changes_between_members_as_percent_of_their_mean_size": 22.7}, "rev-vdW-DF2 against r²SCAN+rVV10": {"on_each_member's_sign": {"agree": 3, "disagree": 0}, "on_each_pair's_order": {"agree": 3, "disagree": 0}, "mean_difference": -0.00333, "mean_absolute_difference_as_percent_of_the_mean_size": 5.4, "mean_absolute_difference_in_changes_between_members_as_percent_of_their_mean_size": 9.1}, "ωB97M-V against r²SCAN+rVV10": {"on_each_member's_sign": {"agree": 3, "disagree": 0}, "on_each_pair's_order": {"agree": 3, "disagree": 0}, "mean_difference": 0.24, "mean_absolute_difference_as_percent_of_the_mean_size": 55.8, "mean_absolute_difference_in_changes_between_members_as_percent_of_their_mean_size": 16.7}, "CCSD(T) on a cluster against r²SCAN+rVV10": {"on_each_member's_sign": {"agree": 3, "disagree": 0}, "on_each_pair's_order": {"agree": 3, "disagree": 0}, "mean_difference": 0.22, "mean_absolute_difference_as_percent_of_the_mean_size": 51.2, "mean_absolute_difference_in_changes_between_members_as_percent_of_their_mean_size": 12.1}, "RPBE against r²SCAN+rVV10": {"on_each_member's_sign": {"agree": 3, "disagree": 0}, "on_each_pair's_order": {"agree": 2, "disagree": 1}, "mean_difference": 0.933, "mean_absolute_difference_as_percent_of_the_mean_size": 217.1, "mean_absolute_difference_in_changes_between_members_as_percent_of_their_mean_size": 80.3}}}, {"quantity": "the adsorption energy, in eV", "methods_and_checks": ["Plane-wave PAW DFT on slabs in the DFT code, with no zero-point terms. A learned potential proposed the structures, r²SCAN+rVV10 converged them, and any other method is a single point on those. This sort of step hasn't been checked against measurements. Where 17 of our saddles' energies from the gas were set against experiments, mostly for small molecules on silicon and metals, r²SCAN+rVV10 was off by 0.38 eV on average (70% of their mean size), and too low in 16. On the same structures the error was 0.30 eV (55%) in rev-vdW-DF2, 0.28 eV (51%) in RPBE. RPBE has no dispersion term, so can put a state that dispersion binds, as it does a large adsorbed molecule, far too high. The methods' agreement is therefore also counted without it. A value “on a cluster” is a hybrid's on the slab, corrected to the named method on a cluster that is cut from it, and so isn't independent of that hybrid's."], "members": [{"member": "Cl (monomer)", "r²SCAN+rVV10": -0.72, "CCSD(T) on a cluster": -0.74, "HSE06-D3(BJ)": -0.89, "rev-vdW-DF2": -0.68, "RPBE": 0.06, "ωB97M-V": -0.77}, {"member": "Et (monomer)", "r²SCAN+rVV10": -0.68, "CCSD(T) on a cluster": -0.77, "HSE06-D3(BJ)": -0.84, "rev-vdW-DF2": -0.67, "RPBE": 0.44, "ωB97M-V": -0.78}, {"member": "Me (monomer)", "r²SCAN+rVV10": -0.49, "CCSD(T) on a cluster": -0.54, "HSE06-D3(BJ)": -0.61, "rev-vdW-DF2": -0.47, "RPBE": 0.22, "ωB97M-V": -0.54}], "agreement": {"margin": 0.03, "all methods but CCSD(T) on a cluster and RPBE": {"on_each_member's_sign": {"agree": 3, "disagree": 0}, "on_each_pair's_order": {"agree": 2, "disagree": 0, "too_close_to_tell": 1}}, "all methods": {"on_each_member's_sign": {"agree": 0, "disagree": 3}, "on_each_pair's_order": {"agree": 1, "disagree": 1, "too_close_to_tell": 1}}, "HSE06-D3(BJ) against r²SCAN+rVV10": {"on_each_member's_sign": {"agree": 3, "disagree": 0}, "on_each_pair's_order": {"agree": 3, "disagree": 0}, "mean_difference": -0.15, "mean_absolute_difference_as_percent_of_the_mean_size": 23.8, "mean_absolute_difference_in_changes_between_members_as_percent_of_their_mean_size": 21.7}, "rev-vdW-DF2 against r²SCAN+rVV10": {"on_each_member's_sign": {"agree": 3, "disagree": 0}, "on_each_pair's_order": {"agree": 2, "disagree": 0, "too_close_to_tell": 1}, "mean_difference": 0.0233, "mean_absolute_difference_as_percent_of_the_mean_size": 3.7, "mean_absolute_difference_in_changes_between_members_as_percent_of_their_mean_size": 13.0}, "ωB97M-V against r²SCAN+rVV10": {"on_each_member's_sign": {"agree": 3, "disagree": 0}, "on_each_pair's_order": {"agree": 2, "disagree": 0, "too_close_to_tell": 1}, "mean_difference": -0.0667, "mean_absolute_difference_as_percent_of_the_mean_size": 10.6, "mean_absolute_difference_in_changes_between_members_as_percent_of_their_mean_size": 21.7}, "CCSD(T) on a cluster against r²SCAN+rVV10": {"on_each_member's_sign": {"agree": 3, "disagree": 0}, "on_each_pair's_order": {"agree": 2, "disagree": 0, "too_close_to_tell": 1}, "mean_difference": -0.0533, "mean_absolute_difference_as_percent_of_the_mean_size": 8.5, "mean_absolute_difference_in_changes_between_members_as_percent_of_their_mean_size": 30.4}, "RPBE against r²SCAN+rVV10": {"on_each_member's_sign": {"agree": 0, "disagree": 3}, "on_each_pair's_order": {"agree": 2, "disagree": 1}, "mean_difference": 0.87, "mean_absolute_difference_as_percent_of_the_mean_size": 138.1, "mean_absolute_difference_in_changes_between_members_as_percent_of_their_mean_size": 178.3}}}, {"quantity": "the reaction energy, in eV", "methods_and_checks": ["Plane-wave PAW DFT on slabs in the DFT code, with no zero-point terms. A learned potential proposed the structures, r²SCAN+rVV10 converged them, and any other method is a single point on those. This sort of step hasn't been checked against measurements. Where 17 of our saddles' energies from the gas were set against experiments, mostly for small molecules on silicon and metals, r²SCAN+rVV10 was off by 0.38 eV on average (70% of their mean size), and too low in 16. On the same structures the error was 0.30 eV (55%) in rev-vdW-DF2, 0.28 eV (51%) in RPBE. RPBE has no dispersion term, so can put a state that dispersion binds, as it does a large adsorbed molecule, far too high. The methods' agreement is therefore also counted without it. A value “on a cluster” is a hybrid's on the slab, corrected to the named method on a cluster that is cut from it, and so isn't independent of that hybrid's."], "members": [{"member": "Cl (monomer)", "r²SCAN+rVV10": 0.99, "CCSD(T) on a cluster": 0.93, "HSE06-D3(BJ)": 0.71, "rev-vdW-DF2": 0.85, "RPBE": 1.13, "ωB97M-V": 0.97}, {"member": "Et (monomer)", "r²SCAN+rVV10": -0.91, "CCSD(T) on a cluster": -0.97, "HSE06-D3(BJ)": -1.11, "rev-vdW-DF2": -0.93, "RPBE": -0.48, "ωB97M-V": -0.89}, {"member": "Me (monomer)", "r²SCAN+rVV10": -0.7, "CCSD(T) on a cluster": -0.73, "HSE06-D3(BJ)": -0.87, "rev-vdW-DF2": -0.73, "RPBE": -0.44, "ωB97M-V": -0.64}], "agreement": {"margin": 0.03, "all methods but CCSD(T) on a cluster and RPBE": {"on_each_member's_sign": {"agree": 3, "disagree": 0}, "on_each_pair's_order": {"agree": 3, "disagree": 0}}, "all methods": {"on_each_member's_sign": {"agree": 3, "disagree": 0}, "on_each_pair's_order": {"agree": 3, "disagree": 0}}, "HSE06-D3(BJ) against r²SCAN+rVV10": {"on_each_member's_sign": {"agree": 3, "disagree": 0}, "on_each_pair's_order": {"agree": 3, "disagree": 0}, "mean_difference": -0.217, "mean_absolute_difference_as_percent_of_the_mean_size": 25.0, "mean_absolute_difference_in_changes_between_members_as_percent_of_their_mean_size": 5.8}, "rev-vdW-DF2 against r²SCAN+rVV10": {"on_each_member's_sign": {"agree": 3, "disagree": 0}, "on_each_pair's_order": {"agree": 3, "disagree": 0}, "mean_difference": -0.0633, "mean_absolute_difference_as_percent_of_the_mean_size": 7.3, "mean_absolute_difference_in_changes_between_members_as_percent_of_their_mean_size": 6.3}, "ωB97M-V against r²SCAN+rVV10": {"on_each_member's_sign": {"agree": 3, "disagree": 0}, "on_each_pair's_order": {"agree": 3, "disagree": 0}, "mean_difference": 0.02, "mean_absolute_difference_as_percent_of_the_mean_size": 3.8, "mean_absolute_difference_in_changes_between_members_as_percent_of_their_mean_size": 4.2}, "CCSD(T) on a cluster against r²SCAN+rVV10": {"on_each_member's_sign": {"agree": 3, "disagree": 0}, "on_each_pair's_order": {"agree": 3, "disagree": 0}, "mean_difference": -0.05, "mean_absolute_difference_as_percent_of_the_mean_size": 5.8, "mean_absolute_difference_in_changes_between_members_as_percent_of_their_mean_size": 1.6}, "RPBE against r²SCAN+rVV10": {"on_each_member's_sign": {"agree": 3, "disagree": 0}, "on_each_pair's_order": {"agree": 3, "disagree": 0}, "mean_difference": 0.277, "mean_absolute_difference_as_percent_of_the_mean_size": 31.9, "mean_absolute_difference_in_changes_between_members_as_percent_of_their_mean_size": 15.3}}}]}